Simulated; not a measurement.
{"formula": "KTaS5", "space_group": "P2_1/c", "property": "point defect", "of": {"defect": "S vacancy", "site": ["S", "4e", 0.2046, 0.2167, 0.8128]}, "method": {"name": "HSE06 supercell at one k-point, with the atoms held where r²SCAN left them after a search in PBEsol, and corrected for its size", "program": "VASP 6.6.1, with our DFT code for the band gap and the permittivities, and pydefect 0.10.1 for the correction", "known_error": "Seven anion vacancies' levels were 0.5 eV from measured ones on average."}, "notes": ["VASP then ran HSE06 on three of the defect's structures and on the perfect cell, with the atoms held. Those are the states that were stable in r²SCAN or might become so, and the hybrid hasn't tested any other charge. The valence-band top is the perfect cell's highest level, moved by r²SCAN's step from its k-point to the true top, and the gap of 2.4 eV is HSE06's by our DFT code. These values leave out spin–orbit coupling, which hardly changes the ground state's gap.", "The remaining notes are on the crystal's structure and ground state.", "The gap in r²SCAN is typically 20 to 30% too narrow, by our tests."], "caution": "Some of these results are doubtful; see the notes after them.", "structure": {"cell": {"a": 15.388, "b": 6.466, "c": 15.615, "beta": 120.47}, "sites": [["K", "4e", 0.1493, 0.1392, 0.0852], ["K", "4e", 0.3496, 0.6371, 0.9323], ["Ta", "4e", 0.0362, 0.0659, 0.7444], ["Ta", "4e", 0.4649, 0.5815, 0.7084], ["S", "4e", 0.0402, 0.6508, 0.3775], ["S", "4e", 0.0572, 0.5966, 0.1094], ["S", "4e", 0.1112, 0.7308, 0.7378], ["S", "4e", 0.1237, 0.1622, 0.3751], ["S", "4e", 0.2046, 0.2167, 0.8128], ["S", "4e", 0.297, 0.7385, 0.6056], ["S", "4e", 0.3754, 0.6464, 0.2496], ["S", "4e", 0.3885, 0.2471, 0.6263], ["S", "4e", 0.4453, 0.083, 0.0538], ["S", "4e", 0.4594, 0.1342, 0.3372]], "relaxed_in": "r²SCAN", "starting_structure": "a measured one from the Crystallography Open Database"}, "values": {"host_band_gap_eV": 2.42, "stable_charges": null, "transition_levels": [{"charges": "0/-2", "above_valence_band_eV": null, "below_conduction_band_eV": null}]}, "ground_state": {"method": "r²SCAN", "program": "our DFT code", "energy_above_hull_meV_per_atom": 0, "magnetic_order": "none"}, "notes_on_the_results": {"notes": ["Charges from +2 to −2 were calculated, in a supercell of 112 atoms whose images lie 12.9 Å apart. There, at one mean-value k-point, away from Γ, VASP relaxed 13 defect structures with PBEsol, and then, with r²SCAN, the best at each charge that the defect held. A relaxation stops, often at its first step in the second functional, once it is predicted to gain under 4 meV more in the first or 8 meV in the second, and that gain is counted. One that runs out of steps may have up to 50 meV left. The size correction (after Kumagai and Oba) uses a static permittivity taken as 6.7 to 13.0 by axis. In our DFT code's perturbation theory with r²SCAN a polar vibration is too near zero in frequency to fix the permittivity, and that vibration is taken as real and very soft. Of three sites it is on the one that is lowest at a charge of 0, by 0.10 and 0.33 eV in PBEsol. Its other charges were started only there, and on another site its levels may differ. Of the ten sites that S has, only three were calculated.", "The study in r²SCAN has these doubts. At a charge of −2, but for the move of the conduction-band bottom to HSE06's, electrons are bound hardly more deeply than in the perfect crystal, if at all, and may lie on the host. So that charge isn't counted. A separate search, for the crystal's doping limits, found this defect lower, with a formation energy at the valence-band top of 9.06 eV at a charge of −4, though perhaps on another site. So a stable charge or a level may be missing or wrong here. Whether a charge more negative than 0 is stable isn't known, since that turns on an energy that this method can't give. The hybrid ran only on its structures, so a level beside a charge of −2 isn't settled here either.", "As the Fermi level rises through the gap, the defect's charge seems to go from 0 to −2. (0/−2) isn't settled, and came out 2.20 eV above the valence-band top and 0.22 eV below the conduction-band bottom. It takes more than one electron at once, but there the charge −1 lies 0.02 eV higher, so near that a negative U isn't shown. No positive state was found to be stable in the gap.", "Counting from the valence-band top, the study from r²SCAN's energies, in the same gap, has (0/−2) at 2.07 eV. Not all of that study's levels are settled.", "At a charge of 0, its nearest S (at first 2.08 Å away) moves about 0.5 Å inwards, and its nearest Ta (at first 2.45 Å away) moves about 0.1 Å outwards. At a charge of −2, its nearest S (at first 2.08 Å away) moves about 0.45 Å inwards, and its nearest Ta (at first 2.45 Å away) moves about 0.3 Å outwards, and two S have formed a bond of 2.21 Å.", "That near the conduction-band bottom, and at so high a charge, (0/−2) may not lie in the gap at all, given the error of the correction for the cell's size.", "HSE06 often makes so wide a gap too narrow, by a few tenths of an eV or, in the widest, by over 2 eV, so levels may lie further from one edge or both than is given, and one just inside the true gap may be missed."]}, "run_times": {"this_property": ["Our DFT code, r²SCAN single point (56 atoms, 12 k-points): 2.0 min on 16 vCPUs (Intel Xeon).", "Our DFT code, HSE06 single point with band energies (56 atoms, 9 k-points, bands at 3 k-points): 20 min on 32 vCPUs (Intel Xeon).", "Our DFT code, r²SCAN single point with band energies (56 atoms, 20 k-points, bands at 4 k-points): 38 s on 16 vCPUs (Intel Xeon).", "Our DFT code, r²SCAN DFPT Γ-point phonons, permittivity and Born charges with their ground state (56 atoms, 15 k-points, further k-points of its own for the field's response): 9.4 min on 16 vCPUs (Intel Xeon).", "pydefect, finite-size charge corrections, 13 runs: 2 to 4 s each on 4 vCPUs (AMD EPYC), summing to 34 s.", "Its runs, timed or not, include those on the perfect crystal, and the semilocal search for the defect's structures."]}}